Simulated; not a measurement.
{"formula": "Fe0.5Ni0.5Si", "space_group": "P2_13", "property": "random alloy", "of": {"alloy": "Fe1-xNixSi", "x": 0.5}, "method": {"name": "r²SCAN on a special quasirandom cell of 64 atoms, at 0 K and without the entropy of mixing", "program": "The DFT code, and icet 4.0 for the arrangement", "known_error": "We have no test on such alloys, and in our tests on eight alloys of two metals, the mixing energy missed the measured or fitted one by 17 meV per atom on average, and by 48 in Cu–Au."}, "notes": ["The cell's spins were started in the antiferromagnetic order that was found for FeSi. No other start was tried, so a lower state may exist, and a real alloy's spins may be disordered. The mixing energy is taken from each end member's own lowest state, which for NiSi has no moments.", "In our tests on metals, r²SCAN made strong magnets' moments 14% too large on average, and gave moments to many that have no magnetic order, which can also shift a mixing energy.", "The distances are means over each shared site's 13 nearest atoms.", "r²SCAN puts the magnetic metals Cr, Fe and Co too low in energy beside many of their compounds, so one that has been made can seem unstable, most of all where that element is among its competing phases. In our tests, the formation energies of CoSb, Co₂P, Zr₂Co, HfCo₂, FeGe, FeSi and Cr₃Si lay about 0.1 to 0.2 eV per atom above measured ones, but those of Pt's alloys with Cr or Fe (CrPt₃, FePt, FePt₃ and Fe₃Pt) lay about as far below."], "caution": "Some of these results are doubtful; see the notes after them.", "values": {"mixing_energy_meV_per_atom": -57.6, "interaction_parameter_eV_per_shared_site": -0.461, "formation_energy_eV_per_atom": -0.38, "net_spin_moment_μB_per_atom": null, "mean_sizes_of_spin_moments_in_atomic_spheres_μB": {"Fe": 0.45}, "density_g_per_cm3": 6.55, "volume_Å3_per_atom": 10.82, "volume_above_vegards_law_percent": -2.1, "mean_nearest_neighbour_distances_Å": {"Fe–Fe": 2.74, "Fe–Ni": 2.72, "Fe–Si": 2.35, "Ni–Ni": 2.69, "Ni–Si": 2.39}}, "structure": {"cell": {"a": 4.424}, "sites": [[{"Fe": 0.5, "Ni": 0.5}, "4a", 0.1061, 0.1061, 0.1061], ["Si", "4a", 0.4062, 0.4062, 0.4062]], "relaxed_in": "r²SCAN", "starting_structure": "one between the relaxed FeSi and NiSi, both begun in the structure of FeSi, which is a calculated one from the Materials Project"}, "ground_state": {"method": "r²SCAN", "program": "dft", "energy_above_hull_meV_per_atom": 8}, "notes_on_the_results": {"notes": ["Those differ slightly, which adds to the error of any difference between the runs, and can by itself fail a check.", "Among measured and predicted phases the hull is of FeNiSi2 (R3), and lies 66 meV per atom below the end members in this structure, from which the mixing energy is taken.", "The mixing energy takes the end members on the cell's own k-points, and would be −57.8 meV per atom with them on their usual meshes. In our tests on small cells of metals, the k-points left errors of up to 4 meV per atom in the mixing energy.", "Of its spins, 6 of the 13 on Fe ended reversed.", "The cell's net moment of 0.04 μB per atom doesn't count as a value, since it depends on how this one arrangement shares the atoms between the two directions of spin.", "The structure is the supercell's average, in FeSi's symmetry, and the atoms lie up to 0.11 Å from its sites. A learned potential took the relaxation's first steps, and DFT finished it.", "The formation energy is relative to ferromagnetic fcc Ni, ferromagnetic bcc Fe and diamond Si.", "The crystal lies 8 meV per atom above another structure of this formula, one from our own calculations in space group R3. That structure has a formation energy of −0.388 eV per atom and 10.8 Å³ per atom, and is listed with 16 atoms in its primitive cell. On its own mesh of k-points, that structure's gap is zero in r²SCAN."]}, "run_times": {"this_property": ["r²SCAN single point, 11 runs: from 7 s (8 atoms, 5×5×5 k-mesh, spin-polarised) to 62 s (16 atoms, 216 k-points, spin-polarised, light settings) on 4 vCPUs, summing to 3.3 min.", "r²SCAN single point, 12 runs (spin-polarised): from 11 s (8 atoms, 500 k-points, light settings) to 45 s (16 atoms, 216 k-points, light settings) on 16 vCPUs (AMD EPYC), summing to 4.4 min.", "r²SCAN relaxation, 4 runs (8 atoms): from 12 s (432 k-points, spin-polarised, 5 steps) to 61 s (250 k-points, spin-polarised, 7 steps) on 4 vCPUs, summing to 2.3 min.", "r²SCAN relaxation, 6 runs (spin-polarised): from 19 s (8 atoms, 250 k-points, 7 steps) to 40 s (8 atoms, 1,024 k-points, 2 steps) on 16 vCPUs, summing to 2.9 min.", "r²SCAN single point (16 atoms, 432 k-points, spin-polarised, light settings): 3.2 min on 16 vCPUs (AMD EPYC).", "r²SCAN single point with band energies (16 atoms, 512 k-points, bands at 372 k-points, spin-polarised): 83 s on 16 vCPUs (AMD EPYC).", "The learned potential PET-OMat, first guess at the structure, which DFT may not use (8 atoms): 6 s on 4 vCPUs (Intel Xeon).", "r²SCAN single point, 5 runs (8 atoms): from 5 s (500 k-points, light settings) to 10 s (1,024 k-points) on 4 vCPUs (AMD EPYC), summing to 42 s.", "r²SCAN single point, 3 runs: from 18 s (8 atoms, 1,200 k-points) to 13 min (64 atoms, 150 k-points, spin-polarised) on 16 vCPUs (AMD EPYC), summing to 15 min.", "r²SCAN relaxation (8 atoms, 432 k-points, 6 steps): 15 s on 4 vCPUs (AMD EPYC).", "r²SCAN single point with band energies (8 atoms, 500 k-points, bands at 162 k-points): 21 s on 4 vCPUs (AMD EPYC).", "The learned potential PET-OMat, relaxations of the shaken end members, with the choice of their supercell (64 atoms): 16 s on 4 vCPUs (Intel Xeon).", "icet and the learned potential PET-OMat, search for a special quasirandom structure, and its relaxation to start DFT from (64 atoms): 27 s on 4 vCPUs (Intel Xeon).", "r²SCAN relaxation, with its SCF unconverged (64 atoms, 64 k-points, spin-polarised): 59 min on 16 vCPUs (AMD EPYC).", "r²SCAN relaxation (64 atoms, 64 k-points, spin-polarised, 5 steps): 2.0 h on 32 vCPUs (AMD EPYC).", "Together these used 86 vCPU-hours.", "Its runs, timed or not, include those on its pure end members."]}}